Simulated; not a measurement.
{"formula": "Sr2Al2Br", "space_group": "R-3m", "property": "orbital make-up of the electronic states", "method": {"name": "r²SCAN+rVV10, with Löwdin's projections of the states", "program": "our DFT code", "known_error": "In our tests on 61 crystals, our DFT code and VASP agreed within 0.05 eV on a centre and 1 point on a share nine times in ten, but another choice of orbitals often changes a share by 10 to 60% of itself, and typically moves a centre by 0.1 eV, or by 0.3 for an early metal's d and 0.7 for a metal's p."}, "notes": ["Our DFT code projects the states on free atoms' orbitals, made orthogonal by Löwdin's method, and our own script averages over energy, so counts and shares are approximate.", "A shell's centre is the mean energy of the middle 80% of its filled states, over all its element's atoms, and its marks are the means around their 10% and 90% points. Its count includes its share of the bonds, so a formally empty shell has one too.", "Energies are from the Fermi level, and states are counted down to −17 eV. A shell may have gaps between its marks, so its centre is a mean and needn't be a level. Weight in a distant band can pull a mark far out, and the centre too.", "Densities of states are of both spins, and are converged to about 5%, except beside narrow peaks and in dips. Those at the Fermi level are averaged over about 0.1 eV, so beside a steep edge they take in its tail.", "The rest of the states lies in shells that aren't named, such as most elements' outer s, or in no orbital, as between the atoms. Most metals' empty p shells aren't projected on, so their neighbours' counts and shares take in part of that weight.", "The empty d shell of Sr is projected on for the shares, and not for the counts.", "The d shell of Sr is wide enough to take in part of the neighbours' states, so its weight at the Fermi level can be too high.", "These states are calculated without spin–orbit coupling, which would split Br 4p."], "values": {"filled_shells": {"Al 3p": {"electrons_per_atom": 2.9, "centre_eV": -2.02, "lower_mark_eV": -5.4, "upper_mark_eV": -0.5}, "Br 4p": {"electrons_per_atom": 5.7, "centre_eV": -6.01, "lower_mark_eV": -6.5, "upper_mark_eV": -5.7}}, "states_at_the_fermi_level_per_eV_per_atom": 0.34, "mean_states_per_eV_per_atom_in_ranges_from_the_fermi_level": {"−1.5 to 0 eV": 0.42, "−0.3 to 0 eV": 0.37, "0 to 0.3 eV": 0.38, "0 to 1.5 eV": 0.44}, "shares_at_the_fermi_level_percent": {"Sr 4d": 58, "Al 3p": 30, "Br 4p": 1, "the rest": 12}, "states_at_the_fermi_level_per_eV_per_atom_of_its_element": {"Sr 4d": 0.5, "Al 3p": 0.25, "Br 4p": 0.023}}, "structure": {"cell": {"a": 4.488, "c": 25.677}, "sites": [["Sr", "6c", 0, 0, 0.4145], ["Al", "6c", 0, 0, 0.1706], ["Br", "3a", 0, 0, 0]], "relaxed_in": "r²SCAN+rVV10", "starting_structure": "a calculated one from the Alexandria database"}, "ground_state": {"method": "r²SCAN+rVV10", "program": "our DFT code", "energy_above_hull_meV_per_atom": 0, "magnetic_order": "none"}, "notes_on_the_results": {"notes": ["Within 1.5 eV of the Fermi level the density of states, per eV and atom and averaged over about 0.1 eV, is highest (0.82) at the upper end of that range. Within 1.5 eV of the Fermi level it is lowest (0.25) at −0.65 eV."]}, "run_times": {"this_property": ["Our DFT code, r²SCAN+rVV10 single point with density of states, 2 runs (5 atoms, 9×9×9 k-mesh, 17×17×17 k-mesh for the density of states): 18 to 35 s each on 16 vCPUs (Intel Xeon).", "Of these, the runs added for the analysis of the shells (methods run: r²SCAN+rVV10) used 4.8 vCPU-minutes.", "Of these, the runs added for the analysis of the Fermi level (methods run: r²SCAN+rVV10) used 9.3 vCPU-minutes.", "A calculation may also rest on runs that weren't added for it."]}}